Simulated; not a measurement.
{"formula": "CoP2", "space_group": "P2_1/c", "property": "the band gap in LAK, TASK, mTASK or HLE17, semilocal stand-ins for a hybrid", "method": {"name": "a meta-GGA made for gaps, starting from the crystal as relaxed in r²SCAN", "program": "VASP 6.6.1", "settings": {"functional": "mTASK"}, "run_in": "mTASK", "in_general": "Each meta-GGA is self-consistent on the ground state's structure and magnetic order, without spin–orbit coupling. In our tests against measured gaps, mean errors for s–p semiconductors and wide-gap insulators were: TASK +0.1 and −0.5 eV, mTASK +0.4 and +0.5, LAK −0.2 and −2.4, HLE17 −0.3 and −1.7, and r²SCAN −0.6 and −2.5. All were low for oxides with empty d shells, and TASK averaged −0.7 in oxides and fluorides. VASP gives the levels, and our own scripts find the band edges. Any check in GPAW calls Libxc through a wrapper of our own for LAK and HLE17, and makes some of its PAW files afresh."}, "structure": {"cell": {"a": 5.519, "b": 5.523, "c": 5.586, "beta": 114.34}, "sites": [["Co", "4e", 0.2279, 0.0019, 0.2123], ["P", "4e", 0.1607, 0.1279, 0.8187], ["P", "4e", 0.3424, 0.6262, 0.1327]], "relaxed_in": "r²SCAN", "starting_structure": "a measured one from the Crystallography Open Database"}, "values": {"band_gap_in_mTASK_in_eV": 0.63, "excess_of_the_least_direct_gap_over_the_band_gap_in_mTASK_in_eV": 0.02}, "notes_on_the_results": {"notes": ["Band gap in mTASK, by VASP, on the structure that r²SCAN gave: 0.63 eV, indirect, from the zone-boundary point k = (0.5, 0, 0) to a point near k = (0.05, 0, 0.21). The least direct gap is 0.65 eV, at the zone-boundary point k = (0.5, 0, 0). Here k is in the reciprocal axes of the conventional cell.", "Band gap in r²SCAN itself, by our DFT code in the ground state: 0.56 eV, indirect, from the zone-boundary point k = (0.5, 0, 0) to a point near k = (0.04, 0, 0.22)."]}, "run_times": {"this_calculation": ["VASP, mTASK ground state and band-edge search (12 atoms, 128 k-points): 12 min on 16 vCPUs (Intel Xeon)."]}}